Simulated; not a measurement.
{"material": "amorphous Si₁₈Ge₁₃Se₄₇Te₂₂", "family": "infrared chalcogenide glasses", "design": {"base": "Se", "second": "Te", "second_percent": 22, "third": "Si", "third_percent": 18, "fourth": "Ge", "fourth_percent": 13}, "nominal_atomic_percent": {"Ge": 13.0, "Se": 47.0, "Si": 18.0, "Te": 22.0}, "method": "One cell of this glass, which learned potentials quenched from the melt and DFT then relaxed. One cell's values scatter about the glass's. The melts were cooled under a load, which was chosen to bring six trial glasses near their measured densities. So fast a quench leaves more disorder than a real glass has, and the composition may really crystallise or unmix. VASP then calculated the cells in r²SCAN+rVV10 at one k-point, without spin. A cell counts as relaxed if no force is over 0.15 eV/Å. A learned potential proposes how the ions follow a strain or a field, and directions in which it slides are pinned. That can leave one cell's modulus a fifth too high. The moduli are Voigt's averages, an upper bound. Neighbours are counted within 0.4 Å of the sum of their covalent radii but not across four-membered rings, and their means are over the atoms. The mean bond length averages each kind of bond's median. The formation energy is from the elements' crystals and molecules, whose runs had their own cutoff and k-meshes, with no correction. The electrons' responses are plain r²SCAN's. The spectrum is of independent electrons on a finer mesh, with the empty bands raised by HSE06's shift. Tauc's line is fitted where α is 100,000 to 400,000 per cm. The index is at 1550 nm, from that spectrum alone. The index leaves out the defects' absorption, below the Tauc gap or under 0.25 eV in r²SCAN. A nearly gapless cell's index can be a fifth from the others'.", "check_against_measurements": {"summary": "Against measurements on chalcogenide films and glasses, this method's mean error, and its root-mean-square error in a change, were: density 3% low and 4% (32 cases, and 1 with no value); Young's modulus 14% low and 20% (32 cases); index 7% high and 11% (18 cases); dielectric constant κ 4% high and 24% (8 cases, and 2 with no value); Tauc gap 22% low and 29% (27 cases). Over amorphous materials of all sorts, they were 1% high and 2% for 50 bond lengths, and 1% high and 13% for 53 coordination numbers. Between like materials the Tauc gap did no better than predicting no change. There were too few cases to judge dielectric constant κ. No formation energy or thermal conductivity was compared.", "properties": {"density": {"bar": "met", "least_change_taken_as_resolved": "10%"}, "Young's modulus": {"bar": "missed, with an error in a change of 20%, against a bar of 13% and 44% for predicting no change", "least_change_taken_as_resolved": "22%"}, "refractive index": {"bar": "missed, with an error in a change of 11%, against a bar of 3.5% and 22% for predicting no change", "least_change_taken_as_resolved": "13%"}, "mean bond length": {"bar": "missed, with an error in a change of 2.7% among films, against a bar of 2% and 22% for predicting no change", "least_change_taken_as_resolved": "4%"}, "mean coordination number": {"bar": "missed, with an error in a change of 13% (15% among films), against a bar of 10% and 69% for predicting no change", "least_change_taken_as_resolved": "17%"}}, "failed": {"Tauc gap, between like materials": "an error in a change of 29%, against a bar of 9% and 24% for predicting no change"}}, "atoms_in_the_cell": {"Ge": 13, "Se": 47, "Si": 18, "Te": 22}, "density_g_per_cm3": 4.12, "youngs_modulus_gpa": 14.891, "mean_coordination": 2.64, "mean_bond_length_angstrom": 2.417, "formation_energy_ev_per_atom": -0.208, "bulk_modulus_gpa": 11.692, "shear_modulus_gpa": 5.782, "failures": [], "structure_from_the_learned_potential": {"cubic_cell_side_angstrom": 14.717, "positions_angstrom": {"Ge": [[12.142, 6.547, 2.825], [14.396, 1.336, 6.696], [4.314, 10.801, 6.972], [8.734, 14.377, 3.073], [1.587, 12.916, 5.986], [4.848, 5.279, 11.391], [14.115, 1.54, 1.067], [8.971, 4.044, 7.718], [11.852, 4.018, 5.788], [13.873, 7.875, 6.138], [1.958, 1.186, 13.225], [10.964, 13.088, 14.621], [10.557, 6.154, 14.393]], "Se": [[11.524, 9.676, 13.183], [5.629, 4.332, 13.413], [7.807, 2.81, 0.776], [5.773, 11.218, 2.746], [2.721, 9.09, 3.722], [3.418, 10.073, 11.269], [1.329, 3.216, 12.236], [5.829, 9.272, 5.957], [5.256, 8.922, 14.024], [6.037, 12.349, 12.779], [6.098, 7.191, 10.748], [14.237, 9.44, 11.051], [14.716, 14.651, 12.73], [12.743, 12.496, 10.683], [8.301, 6.806, 0.546], [10.649, 9.579, 9.461], [5.152, 0.182, 0.768], [8.578, 8.845, 3.833], [13.631, 2.556, 3.179], [11.114, 0.24, 13.072], [8.981, 2.079, 6.332], [3.786, 0.343, 12.029], [14.545, 6.584, 2.786], [10.158, 1.545, 2.946], [2.664, 6.629, 0.697], [11.227, 4.287, 8.187], [7.115, 10.186, 9.281], [6.644, 0.187, 4.073], [12.957, 2.873, 14.221], [2.931, 12.129, 14.423], [3.788, 12.344, 5.243], [8.448, 13.743, 0.741], [12.904, 2.448, 10.451], [11.573, 8.587, 1.745], [2.918, 6.489, 12.08], [8.7, 10.446, 0.685], [9.415, 12.291, 3.976], [13.114, 7.132, 8.377], [7.53, 3.583, 9.554], [0.245, 9.507, 0.209], [11.14, 4.759, 1.74], [9.17, 12.2, 11.685], [11.727, 6.611, 5.204], [7.423, 1.117, 12.414], [5.589, 7.348, 2.801], [5.644, 11.94, 8.627], [3.943, 3.75, 9.802]], "Si": [[12.241, 0.803, 3.555], [4.449, 13.666, 13.686], [4.374, 10.828, 13.189], [6.951, 2.108, 5.324], [5.647, 3.801, 8.295], [9.285, 8.459, 1.662], [0.462, 7.252, 0.704], [13.651, 8.803, 13.171], [8.033, 10.808, 2.824], [9.114, 11.32, 9.567], [10.862, 13.659, 11.247], [7.688, 3.294, 13.23], [5.005, 9.303, 3.818], [12.135, 10.348, 11.075], [14.037, 2.101, 12.336], [7.195, 0.821, 14.638], [3.315, 7.031, 2.868], [4.449, 8.182, 12.004]], "Te": [[8.316, 6.335, 6.762], [0.617, 6.355, 9.36], [1.588, 0.628, 5.108], [1.999, 1.351, 1.1], [6.959, 4.225, 3.988], [2.364, 7.017, 7.424], [2.792, 4.929, 4.218], [9.167, 13.163, 7.862], [12.883, 10.422, 6.518], [14.434, 3.9, 6.559], [14.689, 0.531, 9.19], [9.746, 4.376, 12.43], [14.506, 11.487, 4.642], [2.033, 9.834, 7.895], [4.984, 1.823, 6.865], [1.736, 12.948, 8.549], [12.204, 0.099, 5.932], [13.888, 6.313, 13.476], [13.065, 13.888, 1.718], [10.343, 0.482, 9.353], [4.643, 3.612, 2.678], [5.582, 6.025, 7.079]]}}, "structure_relaxed_by_dft": {"cubic_cell_side_angstrom": 14.755, "positions_angstrom": {"Ge": [[12.158, 6.638, 2.741], [14.217, 1.523, 6.77], [4.373, 10.764, 7.004], [8.699, 14.451, 3.113], [1.469, 12.821, 6.21], [4.878, 5.324, 11.558], [14.14, 1.465, 1.063], [9.069, 4.147, 7.779], [11.624, 4.283, 5.599], [13.982, 8.159, 5.923], [1.96, 1.161, 13.319], [10.85, 13.025, 14.695], [10.588, 6.173, 14.417]], "Se": [[11.675, 9.866, 13.165], [5.61, 4.357, 13.6], [7.87, 2.822, 0.842], [5.729, 11.3, 2.686], [2.735, 9.088, 3.662], [3.472, 10.127, 11.323], [1.28, 3.21, 12.353], [5.925, 9.367, 5.859], [5.085, 9.001, 14.215], [6.031, 12.41, 12.93], [6.205, 7.236, 11.089], [14.371, 9.462, 11.043], [14.732, 14.666, 12.87], [12.694, 12.564, 10.464], [8.316, 6.857, 0.435], [10.759, 9.444, 9.485], [5.094, 0.264, 0.848], [8.574, 8.9, 3.745], [13.648, 2.441, 3.217], [11.125, 0.068, 13.068], [9.057, 2.176, 6.401], [3.795, 0.367, 12.119], [14.563, 6.584, 2.719], [10.199, 1.535, 3.037], [2.673, 6.492, 0.7], [11.372, 4.281, 8.09], [7.144, 10.01, 9.271], [6.668, 0.322, 4.159], [12.875, 2.839, 14.332], [2.875, 12.229, 14.49], [3.731, 12.463, 5.46], [8.351, 13.797, 0.792], [12.886, 2.405, 10.589], [11.583, 8.662, 1.628], [2.89, 6.535, 12.05], [8.644, 10.483, 0.602], [9.391, 12.321, 3.912], [13.484, 7.474, 8.261], [7.688, 3.689, 9.646], [0.366, 9.503, 0.156], [11.079, 4.818, 1.815], [9.175, 12.0, 11.683], [11.744, 6.856, 5.105], [7.395, 1.14, 12.521], [5.634, 7.416, 2.714], [5.714, 11.83, 8.696], [4.144, 3.687, 9.987]], "Si": [[12.241, 0.695, 3.606], [4.441, 13.746, 13.809], [4.327, 10.907, 13.283], [7.066, 2.29, 5.314], [5.771, 3.939, 8.422], [9.283, 8.512, 1.565], [0.515, 7.24, 0.66], [13.761, 8.864, 13.172], [7.986, 10.862, 2.748], [9.154, 11.119, 9.561], [10.78, 13.559, 11.219], [7.654, 3.316, 13.346], [5.016, 9.355, 3.748], [12.269, 10.388, 11.001], [14.035, 2.076, 12.514], [7.157, 0.866, 14.746], [3.374, 7.016, 2.837], [4.42, 8.226, 12.154]], "Te": [[8.443, 6.444, 6.814], [0.362, 5.563, 8.526], [1.718, 0.662, 5.886], [2.002, 1.359, 1.154], [7.111, 4.412, 4.015], [2.584, 6.318, 7.181], [3.026, 4.91, 4.247], [9.397, 12.931, 7.817], [12.775, 10.535, 6.336], [14.32, 4.067, 6.029], [0.169, 1.434, 9.231], [9.716, 4.381, 12.508], [14.562, 11.602, 4.575], [2.154, 9.625, 7.882], [5.13, 2.02, 6.916], [1.369, 12.183, 8.689], [12.224, 0.018, 6.044], [13.948, 6.361, 13.459], [13.029, 13.867, 1.695], [9.887, 0.336, 9.453], [4.877, 3.73, 2.56], [5.702, 6.254, 7.393]]}}, "run_times": ["melt and quench on a learned NEP in LAMMPS, and an anneal on PET-MAD-S 1.6, 6 runs (100 atoms): 1,164 to 1,375 s each on 4 vCPUs (AMD EPYC).", "r²SCAN+rVV10 relaxation in VASP, 6 runs (100 atoms): 798 to 1,440 s each on 16 vCPUs (AMD EPYC).", "r²SCAN response to a field in VASP, with no result, 3 runs: 124 to 8,610 s each on 16 vCPUs (AMD EPYC).", "r²SCAN+rVV10 elastic constants in VASP, 6 runs (100 atoms): 877 to 3,072 s each on 16 vCPUs (AMD EPYC).", "HSE06 levels in VASP, 4 runs (100 atoms): 154 to 1,009 s each on 16 vCPUs (AMD EPYC, Intel Xeon).", "r²SCAN optical spectrum in VASP, 4 runs (100 atoms): 622 to 1,215 s each on 16 vCPUs (AMD EPYC, Intel Xeon).", "r²SCAN response to a field in VASP (100 atoms): 2,161 s on 16 vCPUs (AMD EPYC).", "r²SCAN+rVV10 force constants in VASP (100 atoms): 485 s on 16 vCPUs (AMD EPYC)."]}